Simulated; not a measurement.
{"formula": "Y3Pd8Cu", "space_group": "R3m", "property": "electric field gradients and quadrupole couplings", "method": {"name": "r²SCAN", "program": "our DFT code", "known_error": "In our tests on 74 crystals, 83 quadrupole couplings of various elements lay typically 10% from the measured ones, and within 25% four times in five, though small ones can be far off."}, "notes": ["The gradients are for atoms at rest. Vzz is the tensor's principal value of largest size. A coupling is the size of eQVzz/h, for the isotope's tabulated quadrupole moment Q (Stone, IAEA, INDC(NDS)-0833, 2021). A site's number counts its element's sites in the structure's order."], "caution": "Some of these results are doubtful; see the notes after them.", "structure": {"cell": {"a": 5.338, "c": 26.244}, "sites": [["Y", "3a", 0, 0, 0], ["Y", "3a", 0, 0, 0.1318], ["Y", "3a", 0, 0, 0.5253], ["Pd", "3a", 0, 0, 0.321], ["Pd", "3a", 0, 0, 0.8212], ["Pd", "9b", 0.1669, 0.8331, 0.4045], ["Pd", "9b", 0.1681, 0.8319, 0.9045], ["Cu", "3a", 0, 0, 0.6482]], "relaxed_in": "r²SCAN", "starting_structure": "a guess, made by putting other elements into a known structure and scaling its cell"}, "values": {"sites": {"Y1": {"Vzz_1e21_V_per_m2": 1.57, "asymmetry": 0.0}, "Y2": {"Vzz_1e21_V_per_m2": 0.67, "asymmetry": 0.0}, "Y3": {"Vzz_1e21_V_per_m2": 4.53, "asymmetry": 0.0}, "Pd1": {"Vzz_1e21_V_per_m2": -6.75, "asymmetry": 0.0, "isotope": "105Pd", "quadrupole_coupling_size_MHz": 108, "highest_NQR_line_MHz": 32.3}, "Pd2": {"Vzz_1e21_V_per_m2": -11.2, "asymmetry": 0.0, "isotope": "105Pd", "quadrupole_coupling_size_MHz": 179, "highest_NQR_line_MHz": 53.7}, "Pd3": {"Vzz_1e21_V_per_m2": -9.54, "asymmetry": 0.67, "isotope": "105Pd", "quadrupole_coupling_size_MHz": 152, "highest_NQR_line_MHz": 42.6}, "Pd4": {"Vzz_1e21_V_per_m2": -11.7, "asymmetry": 0.11, "isotope": "105Pd", "quadrupole_coupling_size_MHz": 187, "highest_NQR_line_MHz": 56.1}, "Cu": {"Vzz_1e21_V_per_m2": -1.5, "asymmetry": 0.0, "Vzz_axis": "along c", "isotope": "63Cu", "quadrupole_coupling_size_MHz": 7.98, "highest_NQR_line_MHz": 3.99}}}, "ground_state": {"method": "r²SCAN", "program": "our DFT code", "energy_above_hull_meV_per_atom": 162, "magnetic_order": "none"}, "notes_on_the_results": {"notes": ["By Löwdin's projections, Cu's d orbitals hold 9.80 electrons, and dxy + dx²−y² − (dxz + dyz)/2 − dz² is +0.01, with z along the axis of Vzz. These counts move charge from anions to cations, so they compare only between sites with like neighbours, and to about 0.03 electron. A positive imbalance makes Vzz more positive, but uneven p orbitals, which aren't counted, often outweigh it.", "The gradient at Pd1, Pd2, Pd3 and Pd4 is what is left of large parts that cancel. In our repeats of gradients over 0.3 × 10²¹ V/m² that passed our other checks, our DFT code's and VASP's sizes differed by over a quarter at 3 of 36 sites of Pd and 12 of 55 of Pt.", "At Y1, Y2, Y3, Pd1, Pd2, Pd3 and Pd4, a coarser mesh of k-points may change the gradient by up to a quarter, or by 0.04 × 10²¹ V/m² where it is small."]}, "run_times": {"this_property": ["Our DFT code, r²SCAN single point with electric field gradients (12 atoms, 864 k-points): 40 s on 16 vCPUs (Intel Xeon).", "Our DFT code, r²SCAN single point with electric field gradients (12 atoms, 500 k-points): 44 s on 4 vCPUs (AMD EPYC).", "Our DFT code, r²SCAN single point (12 atoms, 500 k-points): 53 s on 4 vCPUs (AMD EPYC).", "Together these used 17 vCPU-minutes."]}}